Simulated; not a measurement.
{"property": "binding of a point defect to a dislocation", "host": "Si", "host_structure": "diamond-cubic", "dislocation": "perfect screw dislocation", "burgers_vector": "1/2⟨110⟩, 3.85 Å long", "line": "⟨110⟩", "form": "glide set, reconstructed with a double period, which in r²SCAN lies 0.08 eV/Å above the lowest form found", "defect": "C in place of Si", "series": ["Substitutes for Si, and its vacancy, at the perfect screw dislocation (glide set) in Si, by defect", "C in place of Si at the dislocations of Si, by dislocation", "Substitutional C at the perfect screw dislocation (glide set) in diamond-cubic elements, by host"], "definition": "The defect's energy in the perfect crystal less that at its best place found at the core, each over the same cell without it, so that a positive value means attraction. The defect is defined by the atoms added and removed, and may take any shape. The main value has the Fermi level at the middle of each method's own gap, and on each side the charge that HSE06 makes stable there, among those found. The cores' own bands keep their filling.", "cell": "A periodic cell of 576 atoms, 15.4 Å long along the line, has two straight dislocations of opposite sign. Each lies 19 Å from the nearest other, and the cell was strained to cancel its mean stress, except along the line. They were begun undissociated, and the cell is too small for widely split partials. One dislocation takes the defect.", "method": "Plane-wave PAW DFT in our DFT code, at 0 K, with no vibrations or spin–orbit coupling. Every run has a cutoff of 330 eV (the middle of its fade, and below the program's default for many elements) and Gaussian smearing of 0.01 eV. r²SCAN relaxed the structures, at its own lattice. The values in HSE06 and a dielectric-dependent r²SCAN hybrid (8.5% exact exchange, which is 1/ε∞ in r²SCAN) are single points on those. Each supercell's energy follows our DFT code's search for lower electronic states, magnetic ones included. The reference is a perfect supercell of 576 atoms with the same length along the line. Forces are under 0.02 eV/Å, at the k-point (¼, ¼, ¼). Charged cells have Kumagai and Oba's correction, with r²SCAN's static permittivity (a mean of 11.7), and the two cells are aligned by the potential at the atoms farthest from the cores. A charge counts only where our own test finds its carriers bound to the defect, and not spread through the cell or along a core. A carrier that only a hybrid's own relaxation would trap is missed.", "search": "At the core the learned potential PET-MAD made 63 relaxations, from unlike sites and from random leaps. At each charge of the main search another learned potential relaxed 43 starts. DFT relaxed 13 structures: the lowest of those and some sites picked for their strain or bonding, and at other charges its own lowest and some with a bond opened. The perfect crystal was searched likewise, with 3 in DFT.", "known_errors": "This kind of calculation missed its small check against measurements. In Si, r²SCAN binds neutral O 44% and neutral B 90% more strongly than measured, and neutral Au 53% more weakly, though measurements average over sites. A weaker check of sites, mostly against images of nitride alloys, passed with 9 of 10: in eight cases in GaN, AlN and diamond (four from one experiment) r²SCAN puts the solute on the observed side of the core, as its size alone would, and in GaN it picks the dislocation that gathers more Al, but not the one that gathers more Mg. Binding energies in other hosts, and the charge levels, are unchecked. In 15 repeats, a cell with 1.8 times the atoms changed r²SCAN's binding by 0.025 eV (3%) on average, and by up to 0.08 eV (20%) for a charged dopant in GaAs. In 5, a longer line changed it by 0.016 eV (1%) on average. In 29 random cases, two searches from different seeds, one twice as wide and neither with exchanges of atoms, gave main values within 0.05 eV in 25. For a vacancy and an interstitial in SiC they differed by 0.6 and 0.7 eV (19 and 66%). In 6 cases the energy at some charge differed by over 0.1 eV, so the other charges and the levels are less sure. On 67 bindings in 14 semiconductors, r²SCAN in VASP differed by 0.024 eV (2%) on average, and at most by 0.18 eV (43%), for Cu in InP. That leaves out five in which VASP ended in another spin state, and those in which it gave no value. In 58 tests of r²SCAN, PBEsol and RPBE on small cells, these settings gave forces within 0.5% of those at 600 eV with the default cores.", "charge": {"at_the_core": 0, "in_the_perfect_crystal": 0}, "binding_energy_eV": {"r²SCAN": 0.28, "HSE06": 0.29, "dielectric-dependent r²SCAN hybrid": 0.29}, "agreement": "All find attraction. They span 0.01 eV, or 3% of their mean size.", "by_charge": {"+2": {"r²SCAN at the core": "leaves holes in a band", "r²SCAN in the perfect crystal": "leaves holes in a band"}, "0": {"r²SCAN at the core": "4 Si at 1.96–2.05 Å, 0.0 μB", "r²SCAN in the perfect crystal": "4 Si at 2.01–2.02 Å, 0.0 μB", "binding_eV": {"r²SCAN": 0.28, "HSE06": 0.29}}, "−2": {"r²SCAN at the core": "leaves electrons in a band", "r²SCAN in the perfect crystal": "leaves electrons in a band"}}, "charge_levels": {"about": "Transitions between the charges that count, in eV above the perfect crystal's valence edge, so with no shallow, hydrogen-like ones. HSE06 has only the charges that r²SCAN makes stable in or near its gap, at the core or in the crystal. The core's are given only within the window in which the clean core stays neutral, as judged by the clean array's bands and by opening a bond to trap two carriers.", "r²SCAN": {"crystal's_gap": 0.77, "in_the_perfect_crystal": "none found", "window": [0.21, 0.57], "at_the_core": "none found", "binding_eV_with_the_Fermi_level_at_the_window's_ends": [0.28, 0.28]}, "HSE06": {"crystal's_gap": 1.15, "in_the_perfect_crystal": "none found", "window": [0.22, 0.95], "at_the_core": "none found", "binding_eV_with_the_Fermi_level_at_the_window's_ends": [0.29, 0.29]}}, "by_place": {"about": "r²SCAN's binding at each unlike place that it relaxed, with the charge 0 there and in the perfect crystal.", "columns": ["x from the core's middle (Å)", "y", "the clean site's volume (% over the crystal's)", "nearest atoms", "binding (eV)"], "rows": [[-4.1, 0.5, -3.7, "4 Si at 1.96–2.05 Å", 0.28], [1.8, -3.7, -3.5, "4 Si at 1.97–2.05 Å", 0.25], [2.9, 0.3, -0.7, "4 Si at 1.96–2.07 Å", 0.15], [4.0, -2.8, 0.2, "4 Si at 2.01–2.02 Å", 0.02], [-9.4, -9.8, 0.1, "4 Si at 2.01–2.02 Å", -0.01, "between the dislocations"], [0.7, -2.8, 4.9, "4 Si at 2.01–2.06 Å", -0.42], [0.8, -0.6, 4.7, "4 Si at 1.95–2.30 Å", -0.45]]}, "structures_in_r²SCAN": {"about": "Of the main states. Atoms are given in Å from the guest, with z along the line, and at the core y normal to {111}. The crystal's nearest neighbours are 2.36 Å apart. A Löwdin charge depends on its basis, and suits only a comparison of the two places.", "clean_core": {"period_ang": 7.7, "in_7.70_ang_of_line": {"rings_of_3_4_5_or_7_atoms": {"5": 4, "7": 8}, "atoms_without_their_four_usual_neighbours": {}}, "shortest_and_longest_bonds_ang": {"Si–Si": [2.29, 2.52]}, "least_and_greatest_bond_angle_deg": [92, 126]}, "at_the_core": {"ang_from_the_core's_middle": 4.1, "clean_site's_Voronoi_volume_percent_over_the_crystal's": -3.7, "clean_site's_neighbours": {"Si": 4}, "electron's_potential_energy_at_the_clean_site_over_the_far_atoms'_eV": 0.09, "nearest_atoms": "4 Si at 1.96–2.05 Å", "ang_off_its_site": 0.04, "host_atoms_that_moved_over_0.3_bonds": 0, "Lowdin_charge_e": -0.79, "moment_added_to_the_cell_muB": 0.0, "atoms": ["C 0.00 0.00 0.00", "Si -1.83 -0.70 0.09", "Si 0.99 -0.70 -1.54", "Si 0.03 2.01 -0.23", "Si 1.08 -0.63 1.62", "Si 3.25 0.13 0.97", "Si 3.21 0.09 -1.51", "Si 1.32 -3.08 -1.23", "Si -1.05 3.04 1.62", "Si -3.13 -0.02 -1.83", "Si -1.96 -3.08 0.43", "Si -3.13 -0.03 1.96", "Si 0.15 0.00 3.76", "Si 0.16 0.00 -3.77", "Si 2.17 3.13 -0.55", "Si -1.04 3.04 -2.15", "Si 1.29 -3.01 2.47"]}, "in_the_perfect_crystal": {"nearest_atoms": "4 Si at 2.01–2.02 Å", "ang_off_its_site": 0.0, "host_atoms_that_moved_over_0.3_bonds": 0, "Lowdin_charge_e": -0.77, "moment_added_to_the_cell_muB": 0.0, "relaxation_volume_from_the_cell's_pressure_ang3": -25.1, "atoms": ["C 0.00 0.00 0.00", "Si 0.00 2.01 0.00", "Si -1.90 -0.67 0.00", "Si 0.95 -0.67 1.65", "Si 0.95 -0.67 -1.65", "Si -1.08 3.05 1.88", "Si -1.08 3.05 -1.88", "Si -3.24 0.00 -1.88", "Si -3.24 0.00 1.88", "Si -2.15 -3.06 0.00", "Si 1.08 -3.06 1.87", "Si 1.08 -3.06 -1.87", "Si 2.17 3.05 0.00", "Si 3.24 0.01 1.87", "Si 3.24 0.01 -1.87", "Si 0.00 0.00 -3.76", "Si 0.00 0.00 3.76"]}}, "run_times": ["r²SCAN relaxation of the host alone in the dipole's cell, with a search for lower electronic states, in our DFT code (576 atoms): 301 s on 32 vCPUs (AMD EPYC).", "a search of a defect's sites and shapes, with the learned potential PET-MAD, 2 runs (576 atoms): 154 to 168 s each on 16 vCPUs (Intel Xeon).", "r²SCAN relaxation of the defect in the dipole's cell, with a search for lower electronic states, in our DFT code, 13 runs (576 atoms): 373 to 3,393 s each on 32 vCPUs (AMD EPYC, Intel Xeon).", "relaxations with a learned potential, and not DFT, 6 runs (576 atoms): 4 to 9 s each on one shared H100.", "HSE06 single point of the defect in the dipole's cell, with a search for lower electronic states, in our DFT code (576 atoms): 808 s on 60 vCPUs (AMD EPYC).", "HSE06 single point of the host alone in the dipole's cell, with a search for lower electronic states, in our DFT code (576 atoms): 44 s on one H200.", "r²SCAN relaxation of carriers that the clean core traps, in the dipole's cell, with a search for lower electronic states, in our DFT code, 2 runs (576 atoms): 362 to 719 s each on 32 vCPUs (AMD EPYC).", "dielectric-dependent r²SCAN hybrid single point of the defect in the dipole's cell, with a search for lower electronic states, in our DFT code (576 atoms): 1,046 s on 60 vCPUs (AMD EPYC).", "dielectric-dependent r²SCAN hybrid single point of the host alone in the dipole's cell, with a search for lower electronic states, in our DFT code (576 atoms): 59 s on one H200.", "r²SCAN relaxation of the host alone in the perfect supercell, with a search for lower electronic states, in our DFT code (576 atoms): 321 s on 32 vCPUs (AMD EPYC).", "r²SCAN relaxation of the defect in the perfect supercell, with a search for lower electronic states, in our DFT code, 3 runs (576 atoms): 323 to 426 s each on 32 vCPUs (AMD EPYC).", "HSE06 single point of the defect in the perfect supercell, with a search for lower electronic states, in our DFT code (576 atoms): 44 s on one H200.", "HSE06 single point of the host alone in the perfect supercell, with a search for lower electronic states, in our DFT code (576 atoms): 47 s on one H100.", "dielectric-dependent r²SCAN hybrid single point of the defect in the perfect supercell, with a search for lower electronic states, in our DFT code (576 atoms): 59 s on one H200.", "dielectric-dependent r²SCAN hybrid single point of the host alone in the perfect supercell, with a search for lower electronic states, in our DFT code (576 atoms): 56 s on one H200."]}